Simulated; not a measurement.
{"title": "F* + H* → HF(g), at facing atoms of two dimer rows (Ge–F and Ge–H) on otherwise H-covered Si(001)-2×1", "sort": "recombinative desorption", "process": "epitaxy on Si from the vapour, or its doping, pretreatment or contamination", "equation": "F* + H* → HF(g)", "surface": "H-covered Si(001)-2×1: rows of dimers, eight to a cell. Each dangling bond bears H, except at the reacting site. The site is facing atoms of two dimer rows (Ge and Ge), of which the first bears F and the second H. In the equation, * marks a group on the surface.", "series": [{"series": "recombinative desorption, as the reaction changes (crystal: Si; face: (001)-2×1; cover of the other sites: H; site: facing atoms of two dimer rows; site's atoms: Ge and Ge)", "what_changes": "the reaction", "here": "F* + H* → HF(g), at facing atoms of two dimer rows (Ge–F and Ge–H)"}, {"series": "recombinative desorption, as the site changes (reaction: F* + H* → HF(g); crystal: Si; face: (001)-2×1; cover of the other sites: H; site's atoms: Ge and Ge)", "what_changes": "the site", "here": "at facing atoms of two dimer rows (Ge–F and Ge–H)"}, {"series": "recombinative desorption, as the site's atoms change (reaction: F* + H* → HF(g); crystal: Si; face: (001)-2×1; cover of the other sites: H; site: facing atoms of two dimer rows)", "what_changes": "the site's atoms", "here": "at facing atoms of two dimer rows (Ge–F and Ge–H)"}, {"series": "recombinative desorption, as the cover of the other sites changes (reaction: F* + H* → HF(g); crystal: Si; face: (001)-2×1; at facing atoms of two dimer rows (Ge–F and Ge–H))", "what_changes": "the cover of the other sites", "here": "H"}], "method": {"slab": "The slab has 7 atomic layers, and was built at the bulk's r²SCAN+rVV10 lattice constants. Its lowest two layers are held, as is the underside's ending of H. The top's reconstruction and cover were chosen, and weren't tested against others. For this record DFT relaxed all but the 64 held atoms of the slab's 160 (Ge₂Si₁₁₀H₄₇F), in a periodic cell of 15.37 by 15.37 Å at 90° (2.36 nm²) that is 25 Å high. Any DFT that went into making the slab beforehand, as for its lattice constants, was done in our DFT code, another plane-wave PAW code.", "dft": "Plane-wave PAW DFT in VASP 6.6.1, with a cutoff of 500 eV, the single k-point (0.25, 0.25), Gaussian smearing of 0.02 eV and a dipole correction. Each gas is one molecule in a box, at the same cutoff. The PAW datasets are VASP's F_GW_new, Ge_d, H_GW and Si, whose projectors are applied in real space on slabs. Structures were converged on r²SCAN+rVV10's own forces, to 0.03 eV/Å unless a doubt says otherwise, by our optimiser, in which a learned potential only chooses the next point. Each energy is then a single point from a fresh start, with its total moment held at a whole number. Where a closed shell on a slab had orbitals that polarise easily, or a narrow gap, a start with opposed moments was tried too, and a triplet if that won, if the gap was narrow or, in r²SCAN+rVV10, if one atom had filled and empty levels close together. A molecule with a small gap was tried at other total moments. Other methods began from r²SCAN+rVV10's moments, and on a slab kept an open shell's total. The lowest state is given, and that search can miss a lower one. The values in HSE06-D3(BJ), rev-vdW-DF2 and RPBE are such single points on r²SCAN+rVV10's structures, and not those methods' own minima or saddles. RPBE has no dispersion term, so can put a state that dispersion binds, as it does a large adsorbed molecule, far too high. Short launches in RPBE start each run, seed its spins, and print the charges of r²SCAN+rVV10's orbitals, which they then hold still. Their energies and forces, of which VASP can warn, aren't used.", "search": "Paths were searched with the potential PET-MAD (PET-MAD-S 1.6, learned from r²SCAN without spin), with D3(BJ) added. From 1 choice of reacting atoms it relaxed 95 poses with the bonds half made, tried to climb from 1 of them to saddles, and drove the bonds from 10 other starts, and found 11 paths, repeats included. One of the lowest paths was then tried in DFT. Each saddle has a negative curvature in DFT, and was followed down on both sides. A lower path, or another reaction altogether, may exist.", "clusters": "A value “on a cluster” is the slab's in HSE06-D3(BJ), plus the named method's less HSE06-D3(BJ)'s on H19FGe2Si9, which is cut from each structure around the reacting atoms, with H on its 16 cut bonds. A gas is its own cluster. Those runs are PySCF's, all-electron and scalar-relativistic (X2C), with density fitting and no counterpoise correction. The functionals are in x2c-TZVPPall with added diffuse functions, and the VV10 and rVV10 terms are evaluated on densities that were converged without them. Whatever the cluster leaves out, such as most of a molecule's binding by dispersion, stays the hybrid's. As a test of the cut, the change from r²SCAN+rVV10 to HSE06-D3(BJ) in the barrier differs by 0.05 eV between cluster and slab, or 2% of that value. In six other cases, ωB97M-V's values on a cluster lay a mean 0.07 eV (6%) from its values on the whole slab in our DFT code, mostly binding more, and 0.19 eV (25%) for one adsorption.", "zero_point_terms": "They are harmonic, from the vibrations of 12 atoms at and around the reacting bonds, with all the others held. Each is for r²SCAN+rVV10's own states, and needn't suit a method whose value is between others. DFT's are from central differences of 0.03 Å, which soften the turning of an X–H, so that a free H₂'s or HF's reads up to about 200i cm⁻¹. "}, "known_errors": ["This sort of step missed our check against measurements. Against 6 measured barriers to the desorption of H₂ from Si, Ge and diamond, and of HCl and HBr from Ge, with zero-point terms added and the lowest of our mechanisms for each, r²SCAN+rVV10 was off by 0.33 eV on average (15% of their mean size), and too high in 4. On the same structures the error was 0.34 eV (15%) in HSE06-D3(BJ), 0.43 eV (19%) in rev-vdW-DF2, 0.49 eV (21%) in RPBE. Of 8 differences over 0.3 eV between those cases, r²SCAN+rVV10 had the right sign in 8, and was off by 0.63 eV (39%) on average. Most of the references rest on desorption peaks with an assumed prefactor, and are uncertain by about 15%. The largest misses, on diamond, are each for one mechanism. These checks, and any counts of repeated searches, are from calculations in our DFT code, another code. On our DFT code's structures for 81 cases, VASP's barriers and energies differed from that code's by a mean 0.016 eV in r²SCAN+rVV10 (1.4% of their mean size), by 0.009 eV or less in HSE06-D3(BJ) and RPBE (under 1%), and by 0.031 eV in rev-vdW-DF2 (3%). In the 38 quickest of 64 cases that were repeated whole, r²SCAN+rVV10's values differed by a median 0.013 eV (1%). But three of those searches ended with another path or site, and had values up to fourfold, or 1.5 eV, apart.", "In 94 random steps of this kind, a second search with two to four times the tries found a path more than 0.1 eV lower, or one with no barrier, in 6, where barriers averaged 1.0 eV. Six slower ones hadn't ended, and neither search can find a mechanism that wasn't among its routes.", "In our DFT code, a finer k-mesh moved barriers and reaction energies by under 0.01 eV on average (under 1%), and by 0.17 eV at most.", "Energies are electronic ones, extrapolated to no smearing, with no zero-point, thermal or entropy terms and no spin–orbit coupling. They hold for this slab and coverage, and the slab's size wasn't varied for this case."], "doubts": ["Some of these results are doubtful; see the notes after them."], "reacting_bonds": {"site_and_mechanism": "the two groups join and leave", "bonds_to_form": ["F159–H160"], "bonds_to_break": ["Ge10–H160"], "bonds_free_to_break_or_stay": ["Ge11–F159"]}, "outcome": "One saddle was found on the path.", "values": [{"quantity": "barrier", "definition": "The energy of the saddle less that of the surface before the step.", "eV": {"r²SCAN+rVV10": 2.09, "HSE06-D3(BJ)": 2.17, "rev-vdW-DF2": 1.8, "RPBE": 1.9, "ωB97M-V on a cluster": 2.36}, "agreement": "The slab's 3 methods with dispersion span 0.37 eV, or 18% of r²SCAN+rVV10's value.", "zero_point_term_to_add_eV": {"r²SCAN+rVV10": -0.11}}, {"quantity": "reverse barrier", "definition": "The energy of the saddle less that of the path's end.", "eV": {"r²SCAN+rVV10": 0.19, "HSE06-D3(BJ)": 0.34, "rev-vdW-DF2": 0.18, "RPBE": 0.29, "ωB97M-V on a cluster": 0.34}, "agreement": "The slab's 3 methods with dispersion span 0.16 eV, or 84% of r²SCAN+rVV10's value.", "zero_point_term_to_add_eV": {"r²SCAN+rVV10": -0.13}}, {"quantity": "largest rise", "definition": "Each method's own largest rise from one state to a later one, between the reactants and the products, among the states that it calculated. In r²SCAN+rVV10 it's from the surface before the step to the products apart.", "eV": {"r²SCAN+rVV10": 2.1, "HSE06-D3(BJ)": 2.17, "rev-vdW-DF2": 2.02, "RPBE": 1.9, "ωB97M-V on a cluster": 2.36}, "agreement": "The slab's 3 methods with dispersion span 0.15 eV, or 7% of r²SCAN+rVV10's value.", "zero_point_term_to_add_eV": {"r²SCAN+rVV10": -0.01}}, {"quantity": "reaction energy", "definition": "The energy of the products apart less that of the surface before the step. It's negative where the step releases energy. The surface after is the lowest of 3 relaxed forms.", "eV": {"r²SCAN+rVV10": 2.1, "HSE06-D3(BJ)": 2.0, "rev-vdW-DF2": 2.02, "RPBE": 1.76, "ωB97M-V on a cluster": null}, "agreement": "The slab's 3 methods with dispersion agree on the sign, and span 0.10 eV, or 5% of r²SCAN+rVV10's value. RPBE, without dispersion, has the same sign as r²SCAN+rVV10.", "zero_point_term_to_add_eV": {"r²SCAN+rVV10": -0.01}}, {"quantity": "reaction energy before anything leaves", "definition": "The energy of the path's end less that of the surface before the step.", "eV": {"r²SCAN+rVV10": 1.9, "HSE06-D3(BJ)": 1.82, "rev-vdW-DF2": 1.62, "RPBE": 1.62, "ωB97M-V on a cluster": 2.02}, "agreement": "The slab's 3 methods with dispersion agree on the sign, and span 0.28 eV, or 15% of r²SCAN+rVV10's value. RPBE, without dispersion, has the same sign as r²SCAN+rVV10.", "zero_point_term_to_add_eV": {"r²SCAN+rVV10": 0.02}}, {"quantity": "desorption energy of what leaves", "definition": "The energy of the products apart less that of the path's end. It includes the surface's relaxation afterwards, and no barrier to it was searched for.", "eV": {"r²SCAN+rVV10": 0.2, "HSE06-D3(BJ)": 0.17, "rev-vdW-DF2": 0.41, "RPBE": 0.14, "ωB97M-V on a cluster": null}, "agreement": "The slab's 3 methods with dispersion agree on the sign, and span 0.24 eV, or 120% of r²SCAN+rVV10's value. RPBE, without dispersion, has the same sign as r²SCAN+rVV10.", "zero_point_term_to_add_eV": {"r²SCAN+rVV10": -0.03}}], "rate_constants": {"about": "log₁₀ of rates in s⁻¹ over one saddle at one site, by harmonic transition-state theory. Each takes its method's energies, and r²SCAN+rVV10's quantum vibrations of the atoms that the zero-point terms cover, with those under 50 cm⁻¹ raised to that. The spread is that of the methods with dispersion. It isn't the whole error, since tunnelling, other paths, anharmonic motion and the other atoms' entropy are left out. None is given where a barrier is too low for the theory, or from a molecule that the method binds by under 3kT. They haven't been checked against measurements, and aren't rates of growth or etching.", "tables": [{"of": "From the surface before the step over the saddle.", "rates": [{"celsius": 400, "log10_per_second": {"r²SCAN+rVV10": -1.8, "HSE06-D3(BJ)": -2.4, "rev-vdW-DF2": 0.3, "RPBE": -0.4, "ωB97M-V on a cluster": -3.8}, "spread_in_decades": 4.1}, {"celsius": 600, "log10_per_second": {"r²SCAN+rVV10": 1.7, "HSE06-D3(BJ)": 1.2, "rev-vdW-DF2": 3.3, "RPBE": 2.7, "ωB97M-V on a cluster": 0.1}, "spread_in_decades": 3.2}, {"celsius": 800, "log10_per_second": {"r²SCAN+rVV10": 3.9, "HSE06-D3(BJ)": 3.5, "rev-vdW-DF2": 5.2, "RPBE": 4.7, "ωB97M-V on a cluster": 2.6}, "spread_in_decades": 2.6}, {"celsius": 1000, "log10_per_second": {"r²SCAN+rVV10": 5.4, "HSE06-D3(BJ)": 5.1, "rev-vdW-DF2": 6.5, "RPBE": 6.1, "ωB97M-V on a cluster": 4.3}, "spread_in_decades": 2.2}]}, {"of": "Backwards from the path's end over the saddle. The molecule can desorb instead, so this doesn't rank gases by how readily they react.", "rates": [{"celsius": 400, "log10_per_second": {"r²SCAN+rVV10": null, "HSE06-D3(BJ)": null, "rev-vdW-DF2": 11.5, "RPBE": null, "ωB97M-V on a cluster": null}}, {"celsius": 600, "log10_per_second": {"r²SCAN+rVV10": null, "HSE06-D3(BJ)": null, "rev-vdW-DF2": 11.7, "RPBE": null, "ωB97M-V on a cluster": null}}, {"celsius": 800, "log10_per_second": {"r²SCAN+rVV10": null, "HSE06-D3(BJ)": null, "rev-vdW-DF2": 11.8, "RPBE": null, "ωB97M-V on a cluster": null}}, {"celsius": 1000, "log10_per_second": {"r²SCAN+rVV10": null, "HSE06-D3(BJ)": null, "rev-vdW-DF2": 11.8, "RPBE": null, "ωB97M-V on a cluster": null}}]}]}, "notes": ["ωB97M-V on a cluster gave no energy for the surface after the step. A closed shell or a doublet on the cluster can't stand for the slab's spin.", "HSE06-D3(BJ)'s exact exchange is on VASP's coarser grid (PRECFOCK = Fast). "], "states": {"about": "All of these are r²SCAN+rVV10's, unless a key names another method. An atom's number is its place in the cell, and a bonded neighbour is any atom within about 1.3 times the sum of the covalent radii, which at a saddle can be a mere contact. Energies count from the surface before the step, with any arriving gas far away. An imaginary wavenumber is from DFT's curvature along a direction that the optimiser's model gave, so its size is roughly a lower limit. Stiff vibrations are the harmonic ones above 1300 cm⁻¹, of the atoms around the reacting bonds alone. An atom's moment is that within its Voronoi cell. A slab's gap and edges are those of the whole thin slab at its k-points, surface states and underside included, so they aren't the material's own. Those points omit Γ, so they can overstate even the slab's gap, and serve only to compare states. Where a molecule has no bound empty level, its LUMO is a state of its box. The dipole is the whole cell's, and is positive where its positive end is on top. Bader's charges are left out where their basins were doubtful, and on a slab with covalent bonds between like atoms, where their signs can mislead. Hirshfeld's are on another scale, and are usually several times smaller. ", "in_order": [{"state": "the surface before the step", "is": "a minimum", "energy_eV": 0.0, "lengths_Å": {"F159–H160": 4.11, "Ge10–H160": 1.54, "Ge11–F159": 1.77}, "stiff_vibrations_per_cm": [2076, 2160, 2170], "bonded_neighbours_Å": {"Ge10": "H160 1.54, Si26 2.39, Si22 2.39, Si9 2.45", "Ge11": "F159 1.77, Si27 2.40, Si23 2.40, Si12 2.46", "F159": "Ge11 1.77", "H160": "Ge10 1.54"}, "hirshfeld_charges_e": {"Ge10": 0.06, "Ge11": 0.18, "F159": -0.26, "H160": -0.05}, "gap_eV": {"r²SCAN+rVV10": 1.98, "HSE06-D3(BJ)": 2.41}, "band_edges_from_the_vacuum_eV": {"r²SCAN+rVV10": {"highest_filled": -5.55, "lowest_empty": -3.57}, "HSE06-D3(BJ)": {"highest_filled": -5.8, "lowest_empty": -3.38}}, "dipole_e_Å": -0.01}, {"state": "the path's start", "is": "a minimum", "energy_eV": 0.0, "lengths_Å": {"F159–H160": 4.12, "Ge10–H160": 1.54, "Ge11–F159": 1.77}}, {"state": "the saddle", "is": "a saddle", "energy_eV": 2.09, "lengths_Å": {"F159–H160": 1.19, "Ge10–H160": 1.9, "Ge11–F159": 2.16}, "angles_deg": {"Ge10–H160–F159": 161, "Ge11–F159–H160": 141}, "imaginary_wavenumber_per_cm": 919, "stiff_vibrations_per_cm": [2147, 2171], "bonded_neighbours_Å": {"Ge10": "H160 1.90, Si26 2.40, Si22 2.40, Si9 2.55", "Ge11": "F159 2.16, Si27 2.36, Si23 2.36, Si12 2.55", "F159": "H160 1.19, Ge11 2.16", "H160": "F159 1.19, Ge10 1.90"}, "hirshfeld_charges_e": {"Ge10": -0.05, "Ge11": 0.17, "F159": -0.19, "H160": 0.05}, "gap_eV": {"r²SCAN+rVV10": 1.17, "HSE06-D3(BJ)": 1.6}, "dipole_e_Å": 0.11}, {"state": "the path's end", "is": "a minimum", "energy_eV": 1.9, "lengths_Å": {"F159–H160": 0.97, "Ge10–H160": 2.29, "Ge11–F159": 2.72}, "stiff_vibrations_per_cm": [2140, 2179, 3066], "bonded_neighbours_Å": {"Ge10": "Si26 2.44, Si22 2.44, Si9 2.51", "Ge11": "Si27 2.35, Si23 2.35, Si12 2.47", "F159": "H160 0.97", "H160": "F159 0.97"}, "hirshfeld_charges_e": {"Ge10": -0.09, "Ge11": 0.17, "F159": -0.2, "H160": 0.11}, "gap_eV": {"r²SCAN+rVV10": 0.61, "HSE06-D3(BJ)": 0.99}, "dipole_e_Å": 0.04}, {"state": "the surface after the step", "is": "a minimum", "stiff_vibrations_per_cm": [2159, 2162], "bonded_neighbours_Å": {"Ge10": "Si26 2.39, Si22 2.39, Si9 2.45", "Ge11": "Si23 2.39, Si27 2.39, Si12 2.45"}, "hirshfeld_charges_e": {"Ge10": 0.01, "Ge11": 0.01}, "moments_muB": {"cell": 0.0, "Ge11": -0.6, "Ge10": 0.6}, "gap_eV": {"r²SCAN+rVV10": 1.02, "HSE06-D3(BJ)": 1.38}, "band_edges_from_the_vacuum_eV": {"r²SCAN+rVV10": {"highest_filled": -5.12, "lowest_empty": -4.1}, "HSE06-D3(BJ)": {"highest_filled": -5.3, "lowest_empty": -3.91}}, "dipole_e_Å": 0.19}, {"state": "the leaving gas", "is": "a molecule of HF", "lengths_Å": {"F159–H160": 0.92}, "stiff_vibrations_per_cm": [4055], "bonded_neighbours_Å": {"F159": "H160 0.92", "H160": "F159 0.92"}, "hirshfeld_charges_e": {"F159": -0.22, "H160": 0.22}, "homo_lumo_gap_eV": {"r²SCAN+rVV10": 9.72, "HSE06-D3(BJ)": 10.73}}]}, "structures": {"about": "Positions in Å of the reacting groups and the atoms that hold them, with the vacuum along +z. The slab is periodic in its plane, so two bonded atoms may be printed a cell apart. The minima and saddles are r²SCAN+rVV10's.", "the path's start": "Si9 0.69 7.69 14.99; Ge10 3.13 7.69 15.03; Ge11 8.43 7.69 14.94; Si12 10.89 7.69 14.99; Si22 3.74 5.74 13.76; Si23 7.78 5.71 13.75; Si26 3.74 9.63 13.76; Si27 7.78 9.66 13.75; F159 7.80 7.69 16.59; H160 3.69 7.69 16.46", "the saddle": "Si9 0.95 7.69 15.10; Ge10 3.49 7.69 15.17; Ge11 8.19 7.69 14.77; Si12 10.73 7.69 15.06; Si22 3.75 5.79 13.73; Si23 7.73 5.66 13.66; Si26 3.75 9.59 13.73; Si27 7.73 9.71 13.66; F159 6.42 7.69 16.01; H160 5.24 7.69 15.92", "the path's end": "Si9 0.84 7.69 15.05; Ge10 3.33 7.69 15.33; Ge11 8.45 7.69 14.66; Si12 10.90 7.69 14.98; Si22 3.71 5.84 13.79; Si23 7.73 5.67 13.70; Si26 3.71 9.54 13.79; Si27 7.73 9.71 13.70; F159 6.37 7.69 16.41; H160 5.41 7.68 16.27"}, "notes_on_the_results": {"doubts": ["A further relaxation, which began with an unpaired electron on each lone dangling bond, lowered the surface after the step by 0.39 eV in r²SCAN+rVV10, and the values use that form. The way to it wasn't calculated, and any other state with two such bonds may be too high by about as much."]}, "run_times": ["relaxations with the learned potential PET-MAD and D3(BJ) (160 atoms): 32 s on 8 vCPUs (AMD EPYC).", "search for the step's paths with the learned potential PET-MAD and D3(BJ) (160 atoms): 576 s on 16 vCPUs (AMD EPYC).", "single points of a molecule or a capped cluster in HSE06-D3(BJ), ωB97M-V, r²SCAN+rVV10, in a triple-zeta basis, in PySCF, 3 runs (31 atoms): 377 to 424 s each on 16 vCPUs (AMD EPYC, Intel Xeon).", "single points of a molecule or a capped cluster in HSE06-D3(BJ), ωB97M-V, r²SCAN+rVV10, in a triple-zeta basis, in PySCF (2 atoms): 10 s on 8 vCPUs (AMD EPYC)."]}